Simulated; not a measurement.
{"material": "amorphous SiO₂/largely crystalline HfO₂ with an oxide layer of 75% B and 25% La", "family": "dipole layers between amorphous silica and largely crystalline hafnia", "design": {"dopant": "B", "codopant": "La", "share": 25}, "added_cations_1e14_per_cm2": {"B": 5.44, "La": 1.81}, "method": "Learned potentials made this structure. NEP89 quenched the two films, and PET-MAD relaxed them, and then, with every mass set to 25 u, melted the middle of the stack at 5000 K, held it at 3200 K for 4.5 ps, cooled it to 1400 K in 9 ps and then to 100 K, and relaxed it. r²SCAN at 500 eV (PAW, Γ point, dipole correction) then relaxed it for up to 12 steps, towards 0.12 eV/Å. Atoms tagged 0 stayed where the potentials put them, and those tagged 2 moved as one body. The undoped stacks' and crystalline oxides' values were calculated beforehand in the DFT code, with the same PAW files. A threshold shift is the vacuum step of a blank, which is the same stack with a layer of HfO₂, less this stack's.", "check_against_measurements": "This method missed its check: for six elements, differences between mean shifts were 0.32 V off, where 0.25 was allowed and predicting no change gives 0.44. That supports a large change's direction, and not its size. The other quantities are unchecked.", "limits": "There is no silicon channel, gate metal or fixed charge, and the layer was put at the interface by hand. The potentials have no explicit long-range electrostatics. PET-MAD's energies favour large dipoles more than r²SCAN's do, so it probably exaggerates differences between layers. The slab's free faces can set its gap. The melt's height is fixed by an assumed volume for each oxide, which the added thickness mostly repeats.", "note": "This is one small glass. Its step scatters from glass to glass by 0.6 to 1.2 V, depending on the layer, so only the mean of many is a prediction. A state's shares are as the DFT code divides it among the atoms, and another division would give other shares.", "zero_of_the_shifts": "The blank only adds HfO₂ to HfO₂, which should shift nothing, yet its vacuum step lies 0.26 ± 0.05 V from that of the stack with no layer, for an unknown cause. So the zero of these shifts is unsure by about that much, and those from the blank were mostly more negative than the measured ones.", "threshold_shift_of_all_cells_V": {"mean": -0.348, "standard_error": 0.078, "cells": 126, "mean_from_the_stack_with_no_layer": -0.085}, "r2SCAN": {"vacuum_step_hafnia_less_silica_eV": -0.947, "slab_gap_eV": 4.096, "highest_filled_state_shares": {"Si": 0.0, "O": 0.95, "Hf": 0.05, "B": 0.0, "La": 0.0}, "lowest_empty_state_shares": {"Si": 0.0, "O": 0.39, "Hf": 0.58, "B": 0.0, "La": 0.02}, "threshold_shift_V": -0.445, "largest_force_left_eV_per_angstrom": 0.067, "dopants": {"B": {"effective_coordination_number": 2.97, "oxygen_bond_angstrom": 1.365, "share_of_its_oxygens_on_Si": 0.41, "share_of_its_oxygens_on_Hf": 0.41}, "La": {"effective_coordination_number": 4.57, "oxygen_bond_angstrom": 2.405, "share_of_its_oxygens_on_Si": 0.4, "share_of_its_oxygens_on_Hf": 0.4}}, "Si_O_Si_bridges": 41, "oxygens_on_one_Si": 14, "O_O_bonds": 0}, "structure_from_the_learned_potentials": {"cell_angstrom": [10.5, 10.5, 29.0], "elements": "Si O O O O O O O O O Si Si O Si O O O O O Si O O Si Si Si O O Si O O O O O Si Si Si Si O O O Si O Si O O Si O Si O O O O O O O Si Si O O Si O Si Si O O Si O O O O O Si Hf Hf O Hf Hf O O O Hf O Hf O O O O O O O O O O O Hf Hf O O O O O O O O O O O Hf O O O Hf O Hf Hf O Hf O O Hf O Hf Hf O O Hf O O Hf O O Hf Hf O Hf O O O Hf O Hf O O Hf B O B O O O La O O O B O La B O B O B O O", "tags": "01001000000011111010000110011010001111010101011010101011001001100001111011121212221222222221112211222112122112121211121212221112211121211112122111111111111111111111", "positions_angstrom": [[1.001, 0.464, 6.314], [0.835, 9.521, 10.056], [0.733, 9.462, 5.687], [10.414, 1.648, 5.972], [3.75, 9.929, 13.129], [9.079, 9.995, 8.651], [3.467, 5.588, 7.526], [7.79, 6.24, 5.326], [2.524, 7.428, 5.701], [0.857, 7.606, 7.639], [3.625, 1.691, 6.778], [9.263, 5.832, 5.909], [8.674, 3.458, 11.961], [4.989, 9.798, 12.086], [7.51, 8.83, 10.479], [8.21, 9.336, 13.851], [9.542, 1.733, 16.919], [1.061, 4.887, 7.876], [6.169, 0.194, 12.713], [0.24, 6.236, 8.269], [2.949, 3.075, 7.264], [9.174, 3.035, 8.006], [0.988, 7.881, 6.036], [4.118, 2.821, 16.32], [3.997, 3.322, 10.638], [4.939, 6.402, 5.378], [7.831, 2.153, 5.948], [2.285, 10.489, 13.592], [0.197, 6.49, 9.839], [4.55, 7.909, 7.458], [4.925, 2.261, 9.846], [6.599, 3.22, 8.006], [0.977, 0.293, 7.92], [2.572, 4.368, 8.139], [8.87, 1.972, 11.212], [10.498, 0.116, 9.238], [8.387, 4.974, 11.368], [0.035, 7.769, 11.847], [10.41, 6.859, 5.316], [10.5, 5.791, 17.024], [3.802, 6.824, 6.493], [7.758, 2.178, 10.059], [9.294, 2.764, 6.382], [7.332, 6.249, 11.711], [5.089, 1.95, 6.11], [6.617, 7.563, 11.025], [8.614, 0.932, 12.403], [7.906, 3.385, 8.983], [2.907, 4.096, 9.677], [3.947, 0.714, 8.011], [5.513, 8.199, 12.091], [9.305, 6.053, 7.533], [10.146, 1.363, 10.31], [6.349, 5.993, 7.488], [4.712, 4.457, 11.486], [7.592, 0.296, 13.495], [7.565, 9.588, 8.982], [6.233, 4.165, 5.551], [2.587, 7.884, 11.358], [6.339, 5.727, 5.881], [6.504, 0.295, 8.756], [4.998, 0.74, 9.279], [1.256, 8.768, 11.41], [2.498, 0.951, 5.866], [7.126, 8.416, 7.963], [6.422, 2.822, 6.419], [9.533, 4.225, 5.656], [8.082, 4.769, 9.78], [5.698, 7.08, 9.775], [3.073, 2.333, 11.57], [4.654, 10.243, 10.549], [5.906, 7.376, 8.193], [5.26, 7.665, 16.466], [2.206, 2.597, 19.441], [2.035, 6.913, 14.401], [8.831, 7.073, 23.255], [7.49, 5.214, 18.079], [1.827, 8.327, 21.671], [0.773, 3.762, 15.029], [1.831, 0.353, 21.866], [3.58, 9.74, 22.154], [5.33, 8.328, 21.673], [1.041, 5.661, 18.719], [0.083, 5.923, 23.679], [3.58, 3.116, 23.626], [8.83, 5.601, 21.869], [0.08, 8.363, 23.628], [5.328, 3.077, 21.669], [7.076, 3.115, 23.625], [7.08, 8.366, 23.63], [3.581, 0.676, 23.679], [4.405, 6.795, 14.74], [9.089, 9.526, 17.831], [8.139, 3.99, 16.41], [3.58, 4.488, 22.154], [0.08, 9.738, 22.157], [7.459, 1.142, 14.866], [2.57, 6.848, 18.739], [0.081, 3.115, 23.624], [7.079, 0.676, 23.684], [1.831, 3.078, 21.67], [7.052, 9.616, 19.967], [6.691, 4.424, 19.715], [3.581, 5.926, 23.682], [3.55, 9.475, 19.975], [8.829, 8.328, 21.673], [5.332, 0.352, 21.865], [10.192, 3.704, 16.665], [3.462, 4.16, 20.054], [5.329, 5.602, 21.866], [2.343, 3.902, 13.235], [7.08, 9.738, 22.159], [1.254, 9.227, 17.673], [1.832, 7.073, 23.253], [5.299, 10.409, 19.333], [1.305, 3.713, 17.93], [8.825, 8.48, 19.508], [8.829, 0.351, 21.87], [1.957, 1.017, 18.085], [5.331, 1.823, 23.253], [0.096, 7.227, 19.554], [8.83, 1.824, 23.254], [5.33, 7.073, 23.255], [7.078, 5.927, 23.679], [4.009, 1.488, 19.847], [7.331, 2.11, 16.557], [6.296, 1.596, 18.383], [0.081, 0.676, 23.68], [1.831, 1.825, 23.253], [9.801, 5.592, 11.793], [2.176, 1.608, 13.613], [1.816, 8.472, 19.567], [7.079, 4.489, 22.154], [0.084, 9.76, 20.005], [0.081, 4.489, 22.154], [3.802, 1.261, 16.026], [8.082, 6.9, 18.701], [3.884, 3.164, 17.886], [10.459, 0.418, 18.229], [1.833, 5.603, 21.863], [2.936, 10.182, 16.798], [3.576, 8.367, 23.625], [8.829, 3.077, 21.671], [5.158, 3.144, 19.492], [2.051, 3.812, 14.633], [5.869, 6.032, 17.288], [10.344, 6.642, 11.148], [5.684, 3.073, 16.044], [0.255, 4.322, 20.109], [4.815, 9.481, 17.59], [0.265, 7.858, 15.764], [9.041, 3.726, 18.666], [1.858, 9.998, 15.082], [1.204, 9.888, 12.584], [9.947, 3.298, 19.564], [3.194, 8.064, 16.209], [3.628, 6.212, 12.452], [7.832, 8.422, 14.826], [6.595, 8.546, 15.403], [2.53, 2.609, 12.762], [8.704, 7.474, 15.204], [3.142, 7.237, 15.083], [3.148, 3.793, 15.443], [0.029, 2.036, 19.602]]}, "structure_after_r2SCAN": {"cell_angstrom": [10.5, 10.5, 29.0], "elements": "Si O O O O O O O O O Si Si O Si O O O O O Si O O Si Si Si O O Si O O O O O Si Si Si Si O O O Si O Si O O Si O Si O O O O O O O Si Si O O Si O Si Si O O Si O O O O O Si Hf Hf O Hf Hf O O O Hf O Hf O O O O O O O O O O O Hf Hf O O O O O O O O O O O Hf O O O Hf O Hf Hf O Hf O O Hf O Hf Hf O O Hf O O Hf O O Hf Hf O Hf O O O Hf O Hf O O Hf B O B O O O La O O O B O La B O B O B O O", "tags": "01001000000011111010000110011010001111010101011010101011001001100001111011121212221222222221112211222112122112121211121212221112211121211112122111111111111111111111", "positions_angstrom": [[1.001, 0.464, 6.314], [0.834, 9.521, 10.053], [0.733, 9.462, 5.687], [10.414, 1.648, 5.972], [3.852, 9.952, 13.137], [9.079, 9.995, 8.651], [3.467, 5.588, 7.526], [7.79, 6.24, 5.326], [2.524, 7.428, 5.701], [0.857, 7.606, 7.639], [3.625, 1.691, 6.778], [9.263, 5.832, 5.909], [8.715, 3.469, 11.939], [5.072, 9.826, 12.083], [7.548, 8.834, 10.471], [8.32, 9.308, 13.748], [9.761, 1.734, 16.864], [1.061, 4.887, 7.876], [6.269, 0.21, 12.689], [0.24, 6.236, 8.269], [2.949, 3.075, 7.264], [9.174, 3.035, 8.006], [0.988, 7.881, 6.036], [4.349, 2.827, 16.256], [4.04, 3.33, 10.595], [4.939, 6.402, 5.378], [7.831, 2.153, 5.948], [2.382, 10.514, 13.573], [0.19, 6.507, 9.832], [4.55, 7.909, 7.458], [4.956, 2.277, 9.79], [6.599, 3.22, 8.006], [0.977, 0.293, 7.92], [2.572, 4.368, 8.139], [8.913, 1.987, 11.188], [10.503, 0.114, 9.233], [8.415, 4.983, 11.358], [0.14, 7.768, 11.862], [10.41, 6.859, 5.316], [10.719, 5.784, 17.004], [3.802, 6.824, 6.493], [7.771, 2.18, 10.06], [9.294, 2.764, 6.382], [7.361, 6.256, 11.702], [5.089, 1.95, 6.11], [6.661, 7.574, 11.02], [8.708, 0.942, 12.373], [7.906, 3.385, 8.983], [2.92, 4.11, 9.676], [3.947, 0.714, 8.011], [5.576, 8.225, 12.084], [9.305, 6.053, 7.533], [10.178, 1.391, 10.267], [6.349, 5.993, 7.488], [4.788, 4.45, 11.429], [7.704, 0.278, 13.458], [7.565, 9.588, 8.982], [6.233, 4.165, 5.551], [2.672, 7.914, 11.299], [6.339, 5.727, 5.881], [6.504, 0.295, 8.756], [5.005, 0.746, 9.271], [1.334, 8.783, 11.39], [2.498, 0.951, 5.866], [7.126, 8.416, 7.963], [6.422, 2.822, 6.419], [9.533, 4.225, 5.656], [8.1, 4.772, 9.773], [5.722, 7.092, 9.781], [3.128, 2.326, 11.517], [4.689, 10.267, 10.559], [5.906, 7.376, 8.193], [5.442, 7.659, 16.418], [2.444, 2.585, 19.392], [2.225, 6.912, 14.35], [9.058, 7.084, 23.196], [7.727, 5.221, 18.015], [2.055, 8.338, 21.611], [0.999, 3.788, 14.992], [2.058, 0.363, 21.806], [3.807, 9.75, 22.095], [5.557, 8.338, 21.613], [1.285, 5.654, 18.685], [0.31, 5.934, 23.619], [3.807, 3.127, 23.566], [9.058, 5.611, 21.81], [0.307, 8.374, 23.568], [5.556, 3.087, 21.61], [7.303, 3.126, 23.565], [7.307, 8.376, 23.571], [3.809, 0.687, 23.62], [4.592, 6.774, 14.691], [9.334, 9.522, 17.772], [8.365, 3.989, 16.355], [3.808, 4.499, 22.095], [0.307, 9.748, 22.098], [7.628, 1.1, 14.845], [2.807, 6.857, 18.681], [0.308, 3.125, 23.564], [7.306, 0.686, 23.624], [2.058, 3.088, 21.61], [7.282, 9.618, 19.903], [6.899, 4.446, 19.636], [3.808, 5.936, 23.622], [3.772, 9.484, 19.918], [9.056, 8.338, 21.613], [5.559, 0.362, 21.806], [10.412, 3.704, 16.62], [3.676, 4.162, 19.984], [5.556, 5.613, 21.806], [2.527, 3.923, 13.191], [7.307, 9.749, 22.1], [1.492, 9.24, 17.631], [2.059, 7.083, 23.193], [5.519, 10.4, 19.281], [1.52, 3.709, 17.884], [9.056, 8.483, 19.455], [9.056, 0.362, 21.81], [2.188, 1.026, 18.016], [5.558, 1.834, 23.193], [0.336, 7.233, 19.498], [9.057, 1.834, 23.195], [5.557, 7.084, 23.196], [7.306, 5.937, 23.62], [4.238, 1.495, 19.798], [7.558, 2.106, 16.522], [6.523, 1.594, 18.329], [0.308, 0.686, 23.62], [2.058, 1.835, 23.193], [9.818, 5.616, 11.792], [2.282, 1.632, 13.587], [2.05, 8.471, 19.511], [7.306, 4.499, 22.095], [0.312, 9.771, 19.95], [0.308, 4.499, 22.094], [4.015, 1.271, 15.942], [8.335, 6.896, 18.648], [4.108, 3.156, 17.824], [10.69, 0.425, 18.178], [2.06, 5.613, 21.803], [3.153, 10.198, 16.728], [3.803, 8.377, 23.565], [9.056, 3.088, 21.611], [5.381, 3.155, 19.429], [2.272, 3.836, 14.594], [6.108, 6.057, 17.227], [10.387, 6.659, 11.152], [5.92, 3.08, 16.0], [0.467, 4.326, 20.054], [5.024, 9.478, 17.536], [0.457, 7.856, 15.76], [9.254, 3.723, 18.619], [1.982, 10.034, 15.065], [1.315, 9.919, 12.548], [10.17, 3.297, 19.509], [3.38, 8.097, 16.118], [3.753, 6.24, 12.381], [8.004, 8.411, 14.759], [6.777, 8.537, 15.36], [2.64, 2.621, 12.726], [8.906, 7.493, 15.137], [3.337, 7.238, 15.021], [3.385, 3.804, 15.375], [0.252, 2.037, 19.552]]}, "run_times": ["melt and quench of 2 cells with the learned potential PET-MAD, 64 runs (164 atoms): 2,804 to 8,060 s each on 4 vCPUs (AMD EPYC, Intel Xeon).", "r²SCAN relaxation, 128 runs (164 atoms): 140 to 1,223 s each on 16 vCPUs (AMD EPYC, Intel Xeon).", "HSE06 single point, 4 runs (164 atoms): 433 to 554 s each on 16 vCPUs (AMD EPYC)."]}